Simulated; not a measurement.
{"formula": "NaMgHgSb", "space_group": "F-43m", "property": "band gap", "method": {"name": "HSE06, without phonons or spin–orbit coupling, but for the values that name the coupling", "program": "dft", "known_error": "In our tests on 27 semiconductors to which it gave under 1 eV, HSE06 missed the measured gap by 0.2 eV on average."}, "notes": ["HSE06's band edges were sought on its k-mesh, at points where the ground state's bands lie at or near their edges, and where its own levels pointed to a narrower gap. So a place that symmetry doesn't fix is usually taken from those bands, and is only rough.", "The change that spin–orbit coupling makes to the gap is from HSE06 made self-consistent with it.", "The gap with the coupling is the one to compare with measurement.", "In our tests on 16 gaps under 4 eV, HSE06 with the coupling was 0.2 eV narrower than measured on average, and it can be 1 eV narrower in an ionic crystal.", "Coordinates of k are in the reciprocal axes of the conventional cell."], "structure": {"cell": {"a": 7.268}, "sites": [["Na", "4a", 0, 0, 0], ["Mg", "4b", 0.5, 0.5, 0.5], ["Hg", "4c", 0.25, 0.25, 0.25], ["Sb", "4d", 0.75, 0.75, 0.75]], "relaxed_in": "r²SCAN", "starting_structure": "a calculated one from the Alexandria database"}, "values": {"band_gap_eV": 0.52, "gap_type": "indirect", "valence_top_at": "near k = (0.37, 0.37, 0)", "conduction_bottom_at": "near k = (0.57, 0.5, 0.42)", "least_direct_gap_eV": 0.77, "least_direct_gap_at": "near k = (0.39, 0.39, 0)", "band_gap_with_spin_orbit_eV": 0.24, "least_direct_gap_with_spin_orbit_eV": 0.53}, "ground_state": {"method": "r²SCAN", "program": "dft", "energy_above_hull_meV_per_atom": 127, "band_gap_eV": 0.53, "band_gap_with_spin_orbit_eV": 0.25, "magnetic_order": "none"}, "run_times": {"this_property": ["HSE06 single point with band energies, 2 runs (4 atoms): 6 s (4×4×4 k-mesh, bands at 3 k-points) and 14 s (6×6×6 k-mesh, bands at 6 k-points) on 16 vCPUs (Intel Xeon).", "HSE06+SOC single point with band energies (4 atoms, 4×4×4 k-mesh, bands at 3 k-points): 56 s on 16 vCPUs (Intel Xeon).", "Together these used 20 vCPU-minutes."]}}